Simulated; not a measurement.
{"formula": "MgHgSi2As4", "space_group": "I-4", "property": "Bader charges", "method": {"name": "r²SCAN, with Bader's analysis of the density", "program": "our DFT code", "known_error": "In our tests on over 100 crystals, our DFT code's and VASP's mean charges of an element differed by 0.01 e in the median, and by about 0.3 e at most, in perchlorates, where our DFT code's match a calculation with all the electrons."}, "notes": ["A Bader charge is not an oxidation state: in a salt it's usually smaller, and in an alloy it also counts how the atoms share the space.", "Our own script averages the atoms' charges, and gives any maximum of the density on a bond between two like atoms of a non-metal or metalloid to those atoms.", "The values leave out spin–orbit coupling."], "caution": "The crystal's structure or ground state is in some doubt; see the notes after the results.", "structure": {"cell": {"a": 5.901, "c": 10.878}, "sites": [["Mg", "2a", 0, 0, 0], ["Hg", "2c", 0, 0.5, 0.25], ["Si", "2b", 0, 0, 0.5], ["Si", "2d", 0, 0.5, 0.75], ["As", "8g", 0.2115, 0.2543, 0.6225]], "relaxed_in": "r²SCAN", "starting_structure": "a calculated one from the Open Quantum Materials Database"}, "values": {"mean_charges_e": {"Mg": 1.6, "Hg": 0.14, "Si": 1.34, "As": -1.11}, "mean_basin_volumes_Å3": {"Mg": 7.2, "Hg": 27.2, "Si": 13.6, "As": 31.9}}, "ground_state": {"method": "r²SCAN", "program": "our DFT code", "energy_above_hull_meV_per_atom": 17, "magnetic_order": "none"}, "notes_on_the_results": {"notes": ["The remaining notes are on the crystal's structure and ground state.", "Without spin–orbit coupling, a narrow gap in r²SCAN of a compound of Sb, Te, Hg or Tl can be too wide as well as too narrow."]}, "run_times": {"this_property": ["Our DFT code, r²SCAN single point with Bader charges (8 atoms, 200 k-points): 17 s on 4 vCPUs (AMD EPYC)."]}}